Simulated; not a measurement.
{"formula": "CuScSnS3", "space_group": "P2_1/m", "property": "electric field gradients and quadrupole couplings", "method": {"name": "r²SCAN", "program": "dft", "known_error": "In our tests on 74 crystals, 83 quadrupole couplings of various elements lay typically 10% from the measured ones, and within 25% four times in five, though small ones can be far off."}, "notes": ["The gradients are for atoms at rest. Vzz is the tensor's principal value of largest size. A coupling is the size of eQVzz/h, for the isotope's tabulated quadrupole moment Q (Stone, IAEA, INDC(NDS)-0833, 2021). A site's number counts its element's sites in the structure's order.", "Spin–orbit coupling is left out, which can move the gradients at and beside Sn. In our tests it moved some heavy elements' by next to nothing, and Bi's in Bi₂Se₃ by over half.", "The remaining notes are on the crystal's structure and ground state.", "r²SCAN puts Cu's and Ag's filled d levels too high, so such a compound's gap is typically 0.6 to 1.1 eV too narrow, and can close."], "caution": "Some of these results are doubtful; see the notes after them.", "values": {"sites": {"Cu": {"Vzz_1e21_V_per_m2": 1.18, "asymmetry": 0.46, "Vzz_axis": "towards a neighbouring S", "isotope": "63Cu", "quadrupole_coupling_size_MHz": 6.3, "highest_NQR_line_MHz": 3.26}, "Sc": {"Vzz_1e21_V_per_m2": 1.08, "asymmetry": 0.99, "isotope": "45Sc", "quadrupole_coupling_size_MHz": 5.74, "highest_NQR_line_MHz": 1.1}, "Sn": {"Vzz_1e21_V_per_m2": -4.87, "asymmetry": 0.91}, "S1": {"Vzz_1e21_V_per_m2": -4.89, "asymmetry": 0.85, "isotope": "33S", "quadrupole_coupling_size_MHz": 8.21, "highest_NQR_line_MHz": 4.57}, "S2": {"Vzz_1e21_V_per_m2": -3.98, "asymmetry": 0.72, "isotope": "33S", "quadrupole_coupling_size_MHz": 6.68, "highest_NQR_line_MHz": 3.62}}}, "structure": {"cell": {"a": 3.849, "b": 9.764, "c": 6.662, "beta": 105.82}, "sites": [["Cu", "2e", 0.4496, 0.25, 0.9434], ["Sc", "2a", 0, 0, 0], ["Sn", "2e", 0.5986, 0.25, 0.5056], ["S", "2e", 0.0596, 0.25, 0.1491], ["S", "4f", 0.3795, 0.0578, 0.7375]], "relaxed_in": "r²SCAN", "starting_structure": "a calculated one from the Alexandria database"}, "ground_state": {"method": "r²SCAN", "program": "dft", "energy_above_hull_meV_per_atom": 39, "magnetic_order": "none"}, "notes_on_the_results": {"notes": ["By Löwdin's projections, Cu's d orbitals hold 9.75 electrons, and dxy + dx²−y² − (dxz + dyz)/2 − dz² is −0.03, with z along the axis of Vzz. These counts move charge from anions to cations, so they compare only between sites with like neighbours, and to about 0.03 electron. A positive imbalance makes Vzz more positive, but uneven p orbitals, which aren't counted, often outweigh it.", "Where the asymmetry is near 1, Vzz's sign and axis say little."]}, "run_times": {"this_property": ["r²SCAN single point with electric field gradients (12 atoms, 160 k-points): 23 s on 4 vCPUs (AMD EPYC).", "r²SCAN single point (12 atoms, 160 k-points): 36 s on 4 vCPUs (AMD EPYC).", "Together these used 3.9 vCPU-minutes."]}}